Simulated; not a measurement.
{"formula": "MnSnF6", "space_group": "Fm-3m", "property": "band gap", "method": {"name": "HSE06, without phonons or spin–orbit coupling, but for the values that name the coupling", "program": "dft", "known_error": "We have no test on such magnets, and in our tests on 44 magnetic insulators of 3d metals HSE06 missed the measured gap by 0.7 eV on average."}, "notes": ["Whether the gap is direct is judged in the zone of the magnetic cell, which is twice as large as the crystal's primitive cell and folds its bands.", "Excitations within a partly filled d shell can absorb light far below this gap.", "That is with the moments along c, and is only an estimate, since a magnet's band edges may be other states in the two methods.", "The remaining notes are on the crystal's structure and ground state.", "r²SCAN+U can choose the wrong magnetic order, or give one to a crystal that really has none."], "caution": "The crystal's structure or ground state is in some doubt; see the notes after the results.", "structure": {"cell": {"a": 8.143}, "sites": [["Mn", "4a", 0, 0, 0], ["Sn", "4b", 0.5, 0.5, 0.5], ["F", "24e", 0.258, 0, 0]], "relaxed_in": "r²SCAN+U (U = 1.7 eV on Mn)", "starting_structure": "a calculated one from the Alexandria database"}, "values": {"band_gap_eV": 3.94, "gap_type": "direct", "least_direct_gap_eV": 3.94, "band_gap_with_spin_orbit_eV": 3.94, "sizes_of_the_largest_moments_within_atomic_spheres_μB": {"Mn": 4.28}}, "ground_state": {"method": "r²SCAN+U", "program": "dft", "energy_above_hull_meV_per_atom": 11, "band_gap_eV": 2.92, "band_gap_with_spin_orbit_eV": 2.93, "magnetic_order": "antiferromagnetic"}, "notes_on_the_results": {"notes": ["Spin–orbit coupling doesn't change the gap in r²SCAN+U on this structure, and so is taken not to change HSE06's.", "The remaining notes are on the crystal's structure and ground state.", "The crystal lies 11 meV per atom above another structure of this formula, one from the Materials Project in space group R-3."]}, "run_times": {"this_property": ["HSE06 single point with band energies (16 atoms, 32 k-points, bands at 2 k-points, spin-polarised): 21 s on 16 vCPUs (AMD EPYC)."]}}